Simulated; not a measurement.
{"formula": "Ba2CeCu2Se5", "space_group": "C2/m", "property": "refractive index and optical absorption", "method": {"name": "r²SCAN+rVV10 by independent particles, moved to HSE06's gap, without excitons, local fields, phonons or spin–orbit coupling", "program": "dft", "known_error": "In our tests on 54 crystals with direct gaps over 1.2 eV, it missed the refractive index measured below the gap by 3% on average, while Abbe numbers were about a quarter too high, and absorption near the edge was often only half the measured."}, "notes": ["The onsets share the error of HSE06's gap. In our three tests on gaps that end in an empty f level, HSE06 without spin–orbit coupling lay 0 to 1.1 eV above the measured optical gap.", "Coordinates of k are in the reciprocal axes of the conventional cell.", "The remaining notes are on the crystal's structure and ground state.", "r²SCAN leaves the 4f electron of trivalent Ce at the Fermi level, which can make an insulator a metal. A partly filled 4f shell has several states in r²SCAN, and a calculation can end in one that is up to 0.1 eV per atom above the lowest.", "r²SCAN+rVV10 puts Cu's and Ag's filled d levels too high, so such a compound's gap is typically 0.6 to 1.1 eV too narrow, and can close."], "caution": "Some of these results are doubtful; see the notes after them.", "structure": {"cell": {"a": 14.029, "b": 4.232, "c": 9.673, "beta": 115.76}, "sites": [["Ba", "4i", 0.176, 0, 0.6983], ["Ce", "2a", 0, 0, 0], ["Cu", "4i", 0.4482, 0, 0.7092], ["Se", "2d", 0, 0.5, 0.5], ["Se", "4i", 0.1474, 0, 0.3137], ["Se", "4i", 0.3829, 0, 0.0638]], "relaxed_in": "r²SCAN+rVV10", "starting_structure": "a guess, made by putting other elements into another crystal's structure, and relaxing or resizing it with learned potentials"}, "values": {"refractive_index_at_long_wavelengths": 2.82, "electronic_permittivity": 7.94, "refractive_index_at_589_nm": 2.8, "refractive_index_at_589_nm_by_polarisation": {"at 7° from c": 2.76, "nearly perpendicular to the bc plane": 2.77, "along b": 2.95}, "birefringence_at_long_wavelengths": 0.44, "birefringence_at_589_nm": 0.187, "abbe_number": null, "onset_of_direct_absorption_at_1_per_μm_eV": 1.32, "onset_above_band_gap_eV": 0.23, "onset_of_direct_absorption_at_10_per_μm_eV": 1.8, "direct_absorption_at_589_nm_per_μm": 17, "efficiency_of_an_ideal_solar_cell_0.5_μm_thick_by_direct_absorption_percent": 25.6}, "ground_state": {"method": "r²SCAN+rVV10", "program": "dft", "energy_above_hull_meV_per_atom": 0, "magnetic_order": "none"}, "notes_on_the_results": {"notes": ["Every transition is moved up by 0.95 eV, which makes the least direct gap 1.32 eV, as in HSE06. The band gap in HSE06 is 1.09 eV, and without phonons nothing is absorbed between the two.", "The transition across r²SCAN+rVV10's least direct gap, at the zone-boundary point k = (0, 0, 0.5), is weak: its Kane energy 2|p|²/m is 0.06 eV, as a mean over polarisations. That is summed over the 2 transitions within about 0.03 eV of the lowest. The first transition at that point whose mean Kane energy is 1 eV or more lies 2.44 eV higher.", "Some polarisation reaches 1 per μm at 1.32 eV, and at 1.46 eV all of them do, a spread of 0.15 eV. The first polarisation lies along b and the last perpendicular to the bc plane, 90° apart.", "Up to 8 eV, the mean ε₂, smoothed by 0.1 eV, has peaks of 5.0 at 2.3 eV, 3.2 at 3.1 eV and 6.9 at 5.3 eV.", "Light of 589 nm lies above the direct gap, so the index there is the real part of a complex one, which we haven't tested and which can change fast with the wavelength. The mean index doesn't rise from 656 nm to 486, where it is 3.17 and 2.51, so it has no Abbe number.", "Sunlight (AM1.5G) offers 44.4 mA/cm² above the band gap of 1.09 eV, of which a film 500 nm thick on a mirror, with no reflection at its front, absorbs 35.2 by direct transitions. With only the radiative loss of a perfect absorber with that gap, a film's efficiency would be 25.6%. That is as uncertain as the absorption near the edge.", "The shift exceeds the gap that it corrects, so the strength of the absorption near the edge is uncertain. r²SCAN+rVV10 misplaces the f levels of Ce, so the transitions from or to them are unreliable.", "Spin–orbit coupling, which is left out, narrows the least direct gap by 0.17 eV, and may move the onsets by as much.", "The remaining notes are on the crystal's structure and ground state.", "Its Ce comes out tetravalent, with no moment, which is doubtful in a compound without N, O, F or Cl: in our tests Ce was trivalent in all 30 such compounds that had a gap and a measured structure, though most of their formulas ask for that. So the real crystal, if it exists, may have moments on Ce, and then a narrower gap or none, whatever the method's usual error."]}, "run_times": {"this_property": ["HSE06 single point with band energies (10 atoms, 81 k-points, bands at 8 k-points): 6.5 min on 16 vCPUs (AMD EPYC).", "r²SCAN+rVV10 single point with independent-particle optics (10 atoms, 144 k-points, 145 bands, k·p interpolation between the k-points): 76 s on 4 vCPUs (AMD EPYC).", "r²SCAN+rVV10 single point with independent-particle optics (10 atoms, 144 k-points, 1 k-point for the optics, 36 empty bands): 58 s on 4 vCPUs (AMD EPYC).", "Together these used 1.9 vCPU-hours."]}}